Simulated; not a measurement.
{"title": "A matched pair for the selective deposition of HfO₂: HfCl₄, with Hacac as the inhibitor, on oxidised Mo and on SiO₂", "precursor": "HfCl₄ [hafnium tetrachloride]", "inhibitor": "Hacac [acetylacetone (enol)]", "co-reactant": "H₂O [water]", "series": ["Selective deposition: HfCl₄ [hafnium tetrachloride], after Hacac [acetylacetone (enol)], on two surfaces. The first is each member in turn, and the second is amorphous SiO₂ with 4.1 OH per nm²", "Selective deposition: HfCl₄ [hafnium tetrachloride], after each inhibitor, on two surfaces. The first is amorphous MoO₃ with 4.1 OH per nm² (a model of molybdenum's native oxide), and the second is amorphous SiO₂ with 4.1 OH per nm²"], "method": "Plane-wave PAW DFT, on periodic slabs. Learned potentials quenched any glass and proposed the poses and paths, and r²SCAN+rVV10 refined the lowest, so it gives the structures, bond lengths and charges. The other functionals' energies are single points on those structures, with hybrids only where the slab has a gap. A lower pose or path may exist, and only a few sorts of first reaction were searched. On a layer those were up to three sorts at what is left of the surface, and one attack on the inhibitor.", "known_errors": "Such calculations failed our test of whether they predict a measured selectivity. A kinetic rule, which we fixed beforehand, turned their energies into a call of growth on one surface, on the other, or with no selectivity. It was right for 22 of 50 published cases (44%), where always saying “no selectivity” is right for 25. Of the 25 selective cases it got 6 and had 3 backwards, and it called 9 of the other 25 selective. Where all the functionals agreed it was right for 19 of 38. On 24 further cases it got 11, as does that same guess. This tests the slabs, the energies and that rule together, and says nothing of any one energy's accuracy. The simpler comparisons of rates that are given here weren't tested themselves, and neither they nor the methods' agreement should be read as a forecast of whether or where a film grows. Each surface is one small, ideal patch, which is taken to stay as it is. A rate is that of the most reactive site that was found, however scarce, so a face with few such sites can seem as reactive as one with many. Steps, grain boundaries, dirt, later reactions, the precursor's decomposition in the gas and the growth of nuclei are left out, so a ratio of first steps' rates isn't a film's selectivity. This method's transition states missed our check against measurements: r²SCAN+rVV10 put 18 of 19, mostly of small molecules on silicon and metals, lower against the gas than experiments do, and was off by 0.38 eV on average (76% of their mean size, or 3.7 decades in a rate at 250 °C), and rev-vdW-DF2 by 0.30 eV (59%). A second check judged r²SCAN+rVV10's mean errors by pass marks that we fixed beforehand. Its measurements are mostly of small molecules, and its desorptions mostly of weakly bound ones, near 200 K. The 55 free-energy barriers to desorption from metals were 22% off, mostly too high, which passes, but is no better than guessing one value for all (rev-vdW-DF2 was 30% off, mostly too low, and misses). Without Au and Ag r²SCAN+rVV10's error is 32%, which would miss. The 31 on bare oxides and graphite were 18% off, which passes (rev-vdW-DF2 was 29% off, and misses). The 20 prefactors of desorption were 1.5 decades off, mostly too high, which only just passes, but is no better than guessing one value for all. The 16 free-energy barriers to a first reaction on metals were 26% off, mostly too low, which misses (rev-vdW-DF2 was 26% off, mostly too low, and misses). The 14 free-energy barriers to a layer's decomposition on metals were 51% off, mostly too high, which misses, and is no better than guessing one value for all (rev-vdW-DF2 was 50% off, and misses). The worst was four times too high, in a perfect layer that left its fragments no free site, and 3 more layers gave no value. The 10 chances that a precursor reacts at a collision were 4.2 decades off, too high in 8, which misses, and is no better than guessing one value for all (rev-vdW-DF2 was 4.0 decades off, too high in 8, and misses). About half of those references are our estimates from the dose that saturates a face, whereas the calculation is for its best site. The 12 chances that H₂ or CH₄ reacts at a collision with a metal were 1.6 decades off, too high in 12, which passes (rev-vdW-DF2 was 1.0 decades off, too high in 10, and passes). The 43 full layers' densities were 27% off, which misses. On metals the outcome was right for 42 of 43 molecules that react on heating, and 18 of 27 that leave whole, which misses. Another 5 of its slowest cases hadn't ended. No rate was checked for a precursor of Mo, Ru or Hf, on a native oxide, or for any precursor on a layer. The SiO₂ slab isn't in its lowest form. The values here count from the slab as it was prepared, unless they say otherwise.", "definitions": "Energies are electronic ones, in eV, with no zero-point term. A binding energy, a top and a reaction energy count from the surface and the molecule apart, and are negative where they lie lower. A reaction's top is its highest saddle, or what stands in for one, and its products may lie higher still. Its barrier is that top above the whole molecule's bound state, as it's given. No barrier was searched between that state and the gas or a path's start, so the desorption barrier is taken as the binding's size. A reaction's values are those of the site where its path was followed, and its product may lie lower at another. A table of the fastest reaction's rates takes each method's own fastest at each temperature. But on a layer each reaction's way in from the gas was followed too, and gives the top where it's the harder step. A layer's loss counts from the intact layer, with any co-reactant apart. It's that of one of the better-held molecules, so a weaker one may go sooner, and the last ones later. A method that has no value for it is given r²SCAN+rVV10's in the fates. Those and the uptakes are a freshly dosed layer's, before any co-reactant. A star marks what is bound to the surface, and ·H a molecule or ligand that has taken up a hydrogen.", "rates": {"about": "Rates are by transition-state theory, from each named method's energies on r²SCAN+rVV10's structures, with a value for each temperature. The spread is the range of the methods' logarithms. rev-vdW-DF2 and optB88-vdW are close kin, so their agreement shows little. Gases are ideal, with their translation, rigid rotation, symmetry number and spin. Calculated vibrations are r²SCAN+rVV10's harmonic ones, of the whole molecule and of the surface's light atoms that it engages. A small imaginary one counts as real, and any under 50 cm⁻¹ is raised to that. Vibrations from the clean face are r²SCAN+rVV10's harmonic ones for the same sort of state without the inhibitor, so they leave out any entropy that crowding takes. Estimated vibrations come from a rule of ours, which turns a gas's rigid motions into soft vibrations and is fitted to calculated ones, so their prefactors are only typical ones. On 919 calculated states, most of them outside that fit, it misses the free energy's thermal part by 12% on average (about 13-fold in a rate at 280 °C), and by far more with bulky ligands, so it's shifted to match a like calculated state where there is one. Every site is taken to cover 0.2 nm², to match the calculated one, to ignore its neighbours and to trap each molecule that strikes it while it's empty. Desorption follows from that by detailed balance. “At once” marks a constant over kT/h, about 10¹³ s⁻¹, where this theory fails and no spread is given. A reaction's rate is how fast an unreacted site is converted for good, if that were its only reaction. A product can fall back until its by-product leaves, or until a further step uses it up, which is assumed to take a second. Only the time that a site spends unreacted is counted, so a rate can exceed that step's. A layer's group that leaves as a molecule counts as lost only once it's in the gas. The rate includes the wait for a molecule, so it can't exceed the collisions, and methods that all reach that limit may still differ on the barrier. Tunnelling, other conformers and a weakly bound molecule's free gliding are left out, so the spread isn't the whole error. These are single steps on an ideal face, and not rates of growth.", "celsius": [150, 250, 350], "pressures_Pa": {"precursor": 10, "inhibitor": 100, "co-reactant": 100}}, "surfaces": {"oxidised Mo": {"is": "amorphous MoO₃ with 4.1 OH per nm² (a model of molybdenum's native oxide)", "note": "This is one patch of 1.5 nm² of one glass, whose sites differ from each other and from other patches'. It has a hollow about 5 Å deep. All of its Mo is Mo(VI), where a real native oxide has lower oxides and the metal beneath it, which can take or give electrons.", "slab's_band_edges_from_the_vacuum_eV": {"r²SCAN+rVV10": {"highest_filled": -8.36, "lowest_empty": -6.07}, "HSE06-D3(BJ)": {"highest_filled": -9.15, "lowest_empty": -5.84}}}, "SiO₂": {"is": "amorphous SiO₂ with 4.1 OH per nm²", "note": "This is one patch of 1.5 nm² of one glass, whose sites differ from each other and from other patches'. It has strained small rings, and hollows about 5 Å deep.", "slab's_band_edges_from_the_vacuum_eV": {"r²SCAN+rVV10": {"highest_filled": -8.15, "lowest_empty": -1.93}, "HSE06-D3(BJ)": {"highest_filled": -9.09, "lowest_empty": -1.75}}}}, "precursor_on_the_clean_surfaces": {"oxidised Mo": {"cell": "1.46 nm², 105 atoms before the gas, 1×1 k-points and 540 eV", "doubts": ["Some of these results are doubtful; see the notes after them."], "whole_molecule": {"held_by": "2 bonds between its Hf and the face's O, 1 bond between its Cl and the face's Mo and 2 hydrogen bonds between its Cl and the face's H", "shortest_distances_Å": {"its Hf to the face's O": 2.16, "its Cl to the face's Mo": 2.8, "its Cl to the face's H": 2.08}, "its_most_stretched_bond": "Hf–Cl, by 14%", "bader_charge_of_the_bound_molecule_e": 0.04, "binding_energy_eV": {"r²SCAN+rVV10": -1.42, "rev-vdW-DF2": -1.02, "optB88-vdW": -1.31, "HSE06-D3(BJ)": -1.11, "ωB97M-V": -1.25, "spread": "0.40 eV (28%)"}, "vibrations": "calculated", "desorption": {"log10_prefactor_per_second_at_250_C": 17.4, "log10_rate_constant_per_second": {"r²SCAN+rVV10": [1.6, 4.7, 6.7], "rev-vdW-DF2": [6.3, 8.4, 9.9], "optB88-vdW": [2.9, 5.7, 7.6], "HSE06-D3(BJ)": [5.3, 7.7, 9.2], "ωB97M-V": [3.6, 6.3, 8.1], "spread": [4.7, 3.7, 3.2]}}}, "fastest_reaction_by_r²SCAN+rVV10_at_250_C": {"equation": "O–H* + HfCl₄ → O–HfCl₃* + HCl", "sort": "exchange of its Cl with the face's O–H", "lengths_at_its_top_Å": {"O–H, parting": 1.4, "H–Cl, forming": 1.42, "Hf–O, forming": 2.15}, "desorption_barrier_of_the_by_product_eV": {"r²SCAN+rVV10": 0.61, "rev-vdW-DF2": 0.5, "optB88-vdW": 0.6, "HSE06-D3(BJ)": 0.55, "ωB97M-V": 0.54, "spread": "0.11 eV (18%)"}, "vibrations": "calculated", "log10_prefactor_per_second_at_250_C": 12.7}, "other_reactions": [{"equation": "HfCl₄ → HfCl₃* + Cl*", "doubts": ["Some of these results are doubtful; see the notes after them."], "notes_on_the_results": {"doubts": ["Its top is a constrained structure, and no saddle.", "At 250 °C its product mostly falls back."]}}], "notes_on_the_results": {"doubts": ["The face has rearranged under the bound molecule, in that 1 of its Mo–O and 1 of its O–H bonds parted. The binding includes that, and no barrier to it was searched for.", "D3's coefficients for Mo switch near these structures, by a step of about 0.18 eV for each such atom, so HSE06-D3(BJ)'s values are less sure."]}}, "SiO₂": {"whole_molecule": {"held_by": "2 bonds between its Hf and the face's O and 2 hydrogen bonds between its Cl and the face's H", "shortest_distances_Å": {"its Hf to the face's O": 2.32, "its Cl to the face's H": 2.36}, "its_most_stretched_bond": "Hf–Cl, by 6%", "bader_charge_of_the_bound_molecule_e": -0.04, "binding_energy_eV": {"r²SCAN+rVV10": -1.32, "rev-vdW-DF2": -1.03, "optB88-vdW": -1.28, "HSE06-D3(BJ)": -1.36, "ωB97M-V": -1.44, "spread": "0.41 eV (31%)"}, "vibrations": "calculated", "desorption": {"log10_prefactor_per_second_at_250_C": 17.4, "log10_rate_constant_per_second": {"r²SCAN+rVV10": [3.0, 5.7, 7.6], "rev-vdW-DF2": [6.4, 8.5, 9.9], "optB88-vdW": [3.5, 6.2, 8.0], "HSE06-D3(BJ)": [2.5, 5.4, 7.3], "ωB97M-V": [1.6, 4.6, 6.7], "spread": [4.8, 3.9, 3.2]}}}, "fastest_reaction_by_r²SCAN+rVV10_at_250_C": {"equation": "O–H* + HfCl₄ → O–HfCl₃* + HCl", "sort": "exchange of its Cl with the face's O–H", "lengths_at_its_top_Å": {"O–H, parting": 1.39, "H–Cl, forming": 1.43, "Hf–O, forming": 2.1}, "desorption_barrier_of_the_by_product_eV": {"r²SCAN+rVV10": 0.5, "rev-vdW-DF2": 0.4, "optB88-vdW": 0.49, "HSE06-D3(BJ)": 0.43, "ωB97M-V": 0.49, "spread": "0.10 eV (20%)"}, "vibrations": "calculated", "log10_prefactor_per_second_at_250_C": 12.5}}}, "inhibitor_on_the_clean_surfaces": {"oxidised Mo": {"cell": "1.46 nm², 105 atoms before the gas, 1×1 k-points and 540 eV", "doubts": ["Some of these results are doubtful; see the notes after them."], "whole_molecule": {"held_by": "1 bond between its O and the face's Mo and 1 hydrogen bond between its H and the face's O", "shortest_distances_Å": {"its O to the face's Mo": 2.24, "its H to the face's O": 2.02}, "its_most_stretched_bond": "C–O, by 4%", "bader_charge_of_the_bound_molecule_e": 0.17, "binding_energy_eV": {"r²SCAN+rVV10": -1.12, "rev-vdW-DF2": -0.87, "optB88-vdW": -1.15, "HSE06-D3(BJ)": -0.68, "ωB97M-V": -1.01, "spread": "0.47 eV (42%)"}, "vibrations": "calculated", "desorption": {"log10_prefactor_per_second_at_250_C": 18.5, "log10_rate_constant_per_second": {"r²SCAN+rVV10": [6.8, 9.1, 10.6], "rev-vdW-DF2": [9.8, 11.5, 12.6], "optB88-vdW": [6.5, 8.8, 10.3], "HSE06-D3(BJ)": [12.1, "at once", "at once"], "ωB97M-V": [8.1, 10.1, 11.4], "spread": [5.6, null, null]}}}, "fastest_reaction_by_r²SCAN+rVV10_at_250_C": {"equation": "OH* + Hacac → acac* + H₂O", "doubts": ["Its rate, and any one energy for its whole equation, let the by-product leave as the product takes its settled form, which has more bonds to the face. No barrier to that was searched for, so the rate is an upper limit."], "sort": "condensation of its O–H with the face's O–H group", "lengths_at_its_top_Å": {"O–H, parting": 1.19, "H–O, forming": 1.21, "Mo–O, forming": 1.93}, "vibrations": "calculated", "log10_prefactor_per_second_at_250_C": 12.9}, "other_reactions": [{"equation": "Hacac → acac* + H*, by O–H scission", "doubts": ["Some of these results are doubtful; see the notes after them."], "notes_on_the_results": {"doubts": ["At 250 °C its product mostly falls back.", "Its product is only a shoulder just past the saddle, and no settled form of it was found."]}}], "notes_on_the_results": {"doubts": ["D3's coefficients for Mo switch near these structures, by a step of about 0.17 eV for each such atom, so HSE06-D3(BJ)'s values are less sure.", "The relaxation of the bound molecule ran out of steps, with a largest force of 0.09 eV/Å."]}}, "SiO₂": {"whole_molecule": {"held_by": "1 hydrogen bond between its O and the face's H", "shortest_distances_Å": {"its O to the face's H": 1.67}, "bader_charge_of_the_bound_molecule_e": 0.05, "binding_energy_eV": {"r²SCAN+rVV10": -1.15, "rev-vdW-DF2": -1.07, "optB88-vdW": -1.32, "HSE06-D3(BJ)": -1.18, "ωB97M-V": -1.15, "spread": "0.25 eV (22%)"}, "vibrations": "calculated", "desorption": {"log10_prefactor_per_second_at_250_C": 18.1, "log10_rate_constant_per_second": {"r²SCAN+rVV10": [5.5, 7.9, 9.5], "rev-vdW-DF2": [6.5, 8.7, 10.2], "optB88-vdW": [3.5, 6.3, 8.2], "HSE06-D3(BJ)": [7.6, 9.3], "ωB97M-V": [5.5, 7.9, 9.6]}}}, "fastest_reaction_by_r²SCAN+rVV10_at_250_C": {"equation": "OH* + Hacac → acac* + H₂O", "doubts": ["Some of these results are doubtful; see the notes after them."], "sort": "condensation of its O–H with the face's O–H group", "lengths_at_its_top_Å": {"O–H, parting": 1.37, "Si–O, parting": 1.82, "H–O, forming": 1.07, "Si–O, forming": 1.77}, "desorption_barrier_of_the_by_product_eV": {"r²SCAN+rVV10": 0.53, "rev-vdW-DF2": 0.36, "optB88-vdW": 0.45, "HSE06-D3(BJ)": 0.33, "ωB97M-V": 0.49, "spread": "0.20 eV (38%)"}, "vibrations": "calculated", "log10_prefactor_per_second_at_250_C": 11.8, "notes_on_the_results": {"doubts": ["A stretch of its way has no located saddle, and a higher one may lie there."]}}, "other_reactions": [{"equation": "Hacac → acac* + H*, by O–H scission, opening one of the face's Si–O bonds", "notes_on_the_results": {"doubts": ["At 250 °C its product mostly falls back."]}}]}}, "inhibitor_layers": {"SiO₂": {"doubts": ["Some of these results are doubtful; see the notes after them."], "molecules_in_the_cell": 1, "molecules_per_nm2": 0.7, "height_Å": 4.3, "bonds_to_the_face": {"O–Si": {"for_each_molecule": 2.0, "mean_Å": 1.82}}, "hydrogen_bonds": {"the face's O–H to its O": {"for_each_molecule": 1.0, "mean_Å": 1.97}}, "share_of_the_face_hidden_from_above": 0.24, "widest_opening_from_above_Å": 8.0, "face's_protons_left_in_the_cell": {"O–H": 7}, "energy_of_adding_the_first_eV": {"r²SCAN+rVV10": -1.19, "rev-vdW-DF2": -1.0, "optB88-vdW": -1.19, "HSE06-D3(BJ)": -1.16, "ωB97M-V": -1.25, "spread": "0.25 eV (21%)"}, "notes_on_the_results": {"doubts": ["By r²SCAN+rVV10 this form wouldn't be taken up in 100 s at 100 Pa and then stay for a second, between 100 and 300 °C, so the layer may not form.", "The layer that we call full hides 24% of the face, not counting the face's own groups, and has an opening 8.0 Å wide. One more molecule can be added, and only our criterion on its energy stops the layer there."]}}}, "precursor_on_a_full_layer": {"SiO₂": "It wasn't calculated, since this layer isn't shown to stay at any of these temperatures, by any of the methods."}, "precursor_on_a_layer_with_one_molecule_missing": {"SiO₂": "It wasn't calculated, since this layer isn't shown to stay at any of these temperatures, by any of the methods."}, "run_times": {"about": "Measured hours of all the calculations that this pair draws on, most of which other records share. A card is a GPU.", "programs": ["dft", "dft", "PET-MAD-S 1.6.0", "simple-dftd3 1.7"], "r²SCAN+rVV10": {"core_hours": 729.02}, "rev-vdW-DF2": {"core_hours": 23.66}, "optB88-vdW": {"core_hours": 24.35}, "HSE06-D3(BJ)": {"core_hours": 72.74, "card_hours": 0.26}, "ωB97M-V": {"core_hours": 125.14, "card_hours": 0.5}, "searches, and other runs": {"core_hours": 486.9, "card_hours": 0.38}}}